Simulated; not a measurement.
{"material": "amorphous SiO₂/largely crystalline HfO₂ with an oxide layer of 75% Zr and 25% Gd", "family": "dipole layers between amorphous silica and largely crystalline hafnia", "design": {"dopant": "Gd", "codopant": "Zr", "share": 75}, "added_cations_1e14_per_cm2": {"Gd": 1.81, "Zr": 5.44}, "method": "Learned potentials made this structure. NEP89 quenched the two films, and PET-MAD relaxed them, and then, with every mass set to 25 u, melted the middle of the stack at 5000 K, held it at 3200 K for 4.5 ps, cooled it to 1400 K in 9 ps and then to 100 K, and relaxed it. r²SCAN in VASP at 420 eV (PAW, Γ point, dipole correction) then relaxed it for up to 12 steps, towards 0.12 eV/Å. Atoms tagged 0 stayed where the potentials put them, and those tagged 2 moved as one body. A threshold shift is the vacuum step of a blank, which is the same stack with a layer of HfO₂, less this stack's. The learned potential is poor for open 4f shells, so it melted Y in place of Gd, and only the DFT relaxation tells the two apart. There Gd is trivalent, with its 4f electrons held in the core, so their levels are left out of the gap. Our DFT code has no PAW file of Eu, Gd or Yb with 4f in the core, so VASP calculated these cells. The undoped ones are our DFT code's.", "check_against_measurements": "This method missed its check: for six elements, differences between mean shifts were 0.32 V off, where 0.25 was allowed and predicting no change gives 0.44. That supports a large change's direction, and not its size. The other quantities are unchecked. Measured with Gd alone, in other stacks: about −0.35 V from a cap of unknown dose, though +0.11 V without the gate's silicon overlayer (Caraveo-Frescas et al., Applied Physics Letters, 2012). No measured shift was compared for Zr.", "limits": "There is no silicon channel, gate metal or fixed charge, and the layer was put at the interface by hand. The potentials have no explicit long-range electrostatics. PET-MAD's energies favour large dipoles more than r²SCAN's do, so it probably exaggerates differences between layers. The slab's free faces can set its gap. The melt's height is fixed by an assumed volume for each oxide, which the added thickness mostly repeats.", "note": "This is one small glass. Its step scatters from glass to glass by 0.6 to 1.2 V, depending on the layer, so only the mean of many is a prediction. A state's shares are of its weight inside VASP's PAW spheres, and another division would give other shares.", "zero_of_the_shifts": "The blank only adds HfO₂ to HfO₂, which should shift nothing, yet its vacuum step lies 0.26 ± 0.05 V from that of the stack with no layer, for an unknown cause. So the zero of these shifts is unsure by about that much, and those from the blank were mostly more negative than the measured ones. This layer's mean shift is negative from the blank and positive from the stack with no layer, so the calculation doesn't show which way it moves a threshold.", "threshold_shift_of_all_cells_V": {"mean": -0.094, "standard_error": 0.072, "cells": 128, "mean_from_the_stack_with_no_layer": 0.171}, "r2SCAN": {"vacuum_step_hafnia_less_silica_eV": -2.433, "slab_gap_eV": 2.921, "highest_filled_state_shares": {"O": 0.99, "Si": 0.01, "Hf": 0.0, "Zr": 0.0, "Gd": 0.0}, "lowest_empty_state_shares": {"O": 0.13, "Si": 0.0, "Hf": 0.14, "Zr": 0.73, "Gd": 0.0}, "threshold_shift_V": 0.642, "largest_force_left_eV_per_angstrom": 0.096, "dopants": {"Gd": {"effective_coordination_number": 5.47, "oxygen_bond_angstrom": 2.305, "share_of_its_oxygens_on_Si": 0.5, "share_of_its_oxygens_on_Hf": 0.33}, "Zr": {"effective_coordination_number": 4.86, "oxygen_bond_angstrom": 2.064, "share_of_its_oxygens_on_Si": 0.32, "share_of_its_oxygens_on_Hf": 0.52}}, "Si_O_Si_bridges": 44, "oxygens_on_one_Si": 9, "O_O_bonds": 0}, "structure_from_the_learned_potentials": {"cell_angstrom": [10.5, 10.5, 29.0], "elements": "O O Si O Si O Si O O O O Si O Si O O Si O O O O O O Si O O O O Si O O O Si Si Si O O Si O O Si O Si O O Si Si O O Si O Si Si O Si Si O O O O O O O O O O O Si O O Si Si Hf O O Hf O Hf Hf O O O O O O Hf O Hf O O O O O Hf Hf O Hf Hf O O Hf Hf O O Hf Hf Hf O O Hf O Hf O O O O O O Hf Hf O O O Hf O Hf O O O O O O O O O O O O Hf O O O Hf Hf O Zr Zr O O O O Zr O Zr O O O Zr O O O Gd O Zr Gd O O", "tags": "11100011000100101010111111001111011110100100110001010000101110011011010122222211221222221121222212211121121121211122221212121121112111112112112111111111111111111111111", "positions_angstrom": [[10.111, 3.126, 11.604], [2.947, 5.484, 9.905], [1.504, 5.864, 10.501], [10.055, 2.446, 8.931], [4.059, 4.326, 5.981], [10.076, 6.903, 7.773], [4.644, 5.014, 14.757], [8.628, 1.158, 12.647], [9.13, 8.247, 5.894], [6.52, 6.773, 7.736], [8.006, 0.011, 5.826], [5.315, 9.009, 11.112], [5.602, 4.932, 5.915], [1.937, 6.441, 5.673], [1.287, 7.473, 9.781], [5.473, 0.71, 6.564], [7.018, 5.06, 12.524], [7.048, 4.171, 7.968], [8.363, 4.188, 9.989], [9.766, 10.467, 7.679], [9.014, 0.335, 10.134], [8.066, 6.357, 12.469], [5.43, 8.337, 9.643], [2.928, 1.42, 9.42], [6.69, 2.401, 10.512], [8.644, 8.969, 12.001], [3.003, 5.303, 5.135], [2.064, 6.485, 7.298], [9.193, 10.457, 11.685], [6.353, 4.952, 11.077], [2.532, 2.991, 9.549], [5.863, 5.267, 13.705], [3.913, 1.186, 6.408], [7.713, 7.704, 11.615], [6.695, 3.929, 9.714], [6.061, 10.447, 11.374], [1.329, 6.219, 12.041], [9.46, 9.825, 6.189], [5.035, 3.858, 9.405], [7.665, 1.368, 8.021], [1.809, 9.397, 5.931], [7.868, 7.606, 9.966], [6.841, 5.403, 6.913], [6.835, 9.361, 7.94], [6.182, 8.015, 12.069], [9.842, 3.654, 10.046], [6.793, 7.977, 8.795], [0.389, 10.054, 5.405], [3.007, 0.001, 5.698], [5.529, 1.478, 11.132], [3.948, 2.685, 5.689], [3.538, 4.21, 9.062], [1.074, 7.456, 8.134], [0.328, 6.162, 5.368], [9.141, 1.09, 8.695], [9.542, 6.713, 6.246], [2.591, 3.574, 12.748], [3.537, 4.511, 7.462], [4.346, 1.178, 10.104], [7.91, 3.769, 13.002], [0.395, 4.884, 9.856], [3.166, 1.264, 7.853], [1.465, 8.93, 7.494], [4.223, 3.394, 14.804], [3.743, 9.019, 11.441], [2.218, 7.992, 5.169], [0.279, 10.342, 12.086], [9.114, 2.707, 12.831], [8.254, 5.712, 6.133], [1.964, 0.262, 10.054], [6.946, 0.243, 7.07], [3.6, 2.559, 13.422], [9.91, 8.859, 23.427], [2.907, 2.362, 21.859], [8.156, 4.766, 23.854], [8.159, 0.951, 22.339], [9.905, 2.364, 21.856], [4.658, 0.951, 22.342], [4.722, 5.04, 18.509], [8.188, 1.547, 20.097], [2.907, 7.609, 21.842], [1.158, 10.003, 23.859], [4.73, 8.903, 19.899], [8.162, 10.008, 23.86], [9.909, 5.082, 22.04], [6.409, 8.86, 23.431], [6.407, 10.336, 22.05], [1.16, 6.197, 22.322], [6.653, 3.986, 18.517], [9.52, 9.314, 14.728], [4.655, 10.007, 23.865], [2.688, 1.034, 18.3], [9.914, 7.61, 21.84], [2.909, 3.615, 23.44], [6.408, 3.618, 23.435], [8.156, 2.322, 23.811], [2.923, 2.474, 19.746], [9.907, 3.616, 23.438], [9.91, 10.336, 22.044], [6.304, 6.484, 18.188], [4.607, 10.36, 18.345], [9.764, 2.752, 16.279], [4.66, 2.32, 23.816], [4.609, 3.689, 20.024], [6.464, 7.859, 19.738], [1.158, 0.95, 22.338], [10.14, 2.365, 19.804], [1.104, 6.446, 20.129], [1.158, 7.561, 23.798], [9.879, 7.699, 19.628], [1.159, 4.76, 23.856], [1.184, 5.033, 18.11], [5.14, 5.488, 16.254], [1.364, 9.054, 16.049], [6.408, 5.083, 22.034], [8.161, 7.567, 23.793], [6.404, 2.362, 21.855], [2.91, 5.08, 22.042], [2.887, 7.715, 19.654], [8.159, 6.2, 22.32], [6.252, 9.02, 17.726], [4.66, 4.764, 23.856], [8.196, 6.449, 20.094], [2.908, 8.858, 23.43], [1.267, 1.312, 20.358], [8.252, 0.099, 18.23], [1.154, 2.317, 23.812], [4.624, 6.371, 20.133], [1.08, 8.91, 19.588], [6.394, 0.987, 18.383], [6.41, 7.613, 21.841], [3.37, 3.532, 17.827], [1.288, 3.721, 19.61], [3.058, 8.992, 18.044], [1.009, 1.228, 16.325], [4.5, 8.144, 15.337], [4.662, 7.566, 23.793], [8.136, 9.039, 19.733], [6.282, 2.427, 19.752], [2.908, 10.334, 22.046], [9.586, 3.666, 18.293], [4.596, 1.147, 20.126], [4.659, 6.199, 22.321], [1.21, 10.055, 17.867], [9.718, 8.972, 17.707], [9.845, 7.896, 15.9], [1.832, 9.194, 11.265], [8.461, 4.26, 16.073], [7.975, 6.976, 16.17], [2.892, 6.174, 18.181], [10.089, 2.746, 14.174], [8.157, 5.225, 17.696], [10.137, 0.8, 18.597], [2.987, 2.033, 16.342], [2.013, 8.976, 13.38], [8.57, 1.219, 16.6], [2.737, 1.446, 14.263], [6.036, 7.505, 16.38], [0.786, 6.689, 15.056], [10.046, 6.322, 17.956], [4.846, 2.046, 12.528], [1.23, 4.838, 13.778], [4.363, 0.719, 16.501], [2.574, 7.815, 14.868], [0.726, 0.116, 14.337], [3.248, 5.815, 14.424], [1.042, 4.021, 16.363]]}, "structure_after_r2SCAN": {"cell_angstrom": [10.5, 10.5, 29.0], "elements": "O O Si O Si O Si O O O O Si O Si O O Si O O O O O O Si O O O O Si O O O Si Si Si O O Si O O Si O Si O O Si Si O O Si O Si Si O Si Si O O O O O O O O O O O Si O O Si Si Hf O O Hf O Hf Hf O O O O O O Hf O Hf O O O O O Hf Hf O Hf Hf O O Hf Hf O O Hf Hf Hf O O Hf O Hf O O O O O O Hf Hf O O O Hf O Hf O O O O O O O O O O O O Hf O O O Hf Hf O Zr Zr O O O O Zr O Zr O O O Zr O O O Gd O Zr Gd O O", "tags": "11100011000100101010111111001111011110100100110001010000101110011011010122222211221222221121222212211121121121211122221212121121112111112112112111111111111111111111111", "positions_angstrom": [[10.255, 3.158, 11.513], [3.039, 5.537, 9.879], [1.588, 5.893, 10.46], [10.055, 2.446, 8.931], [4.059, 4.326, 5.981], [10.076, 6.903, 7.773], [4.932, 5.102, 14.635], [8.806, 1.195, 12.64], [9.13, 8.247, 5.894], [6.52, 6.773, 7.736], [8.006, 0.011, 5.826], [5.417, 9.014, 11.09], [5.602, 4.932, 5.915], [1.937, 6.441, 5.673], [1.328, 7.487, 9.767], [5.473, 0.71, 6.564], [7.25, 5.09, 12.431], [7.048, 4.171, 7.968], [8.462, 4.288, 9.928], [9.766, 10.467, 7.679], [9.042, 0.333, 10.126], [8.267, 6.393, 12.349], [5.442, 8.275, 9.651], [3.016, 1.459, 9.417], [6.86, 2.409, 10.382], [8.747, 9.003, 12.001], [3.003, 5.303, 5.135], [2.064, 6.485, 7.298], [9.304, 10.476, 11.661], [6.471, 4.956, 11.048], [2.611, 3.021, 9.574], [6.154, 5.384, 13.627], [3.913, 1.186, 6.408], [7.834, 7.751, 11.565], [6.782, 3.958, 9.671], [6.212, 10.442, 11.238], [1.433, 6.237, 12.003], [9.46, 9.825, 6.189], [5.098, 3.884, 9.431], [7.665, 1.368, 8.021], [1.809, 9.397, 5.931], [7.932, 7.672, 9.922], [6.841, 5.403, 6.913], [6.835, 9.361, 7.94], [6.305, 8.041, 12.056], [9.922, 3.704, 9.979], [6.793, 7.977, 8.795], [0.389, 10.054, 5.405], [3.007, 0.001, 5.698], [5.71, 1.482, 11.003], [3.948, 2.685, 5.689], [3.61, 4.238, 9.064], [1.074, 7.456, 8.134], [0.328, 6.162, 5.368], [9.141, 1.09, 8.695], [9.542, 6.713, 6.246], [2.899, 3.672, 12.592], [3.537, 4.511, 7.462], [4.46, 1.214, 10.051], [8.125, 3.805, 12.95], [0.494, 4.92, 9.783], [3.166, 1.264, 7.853], [1.465, 8.93, 7.494], [4.532, 3.483, 14.646], [3.861, 9.075, 11.435], [2.218, 7.992, 5.169], [0.398, 10.346, 11.99], [9.318, 2.739, 12.771], [8.254, 5.712, 6.133], [2.071, 0.301, 10.052], [6.946, 0.243, 7.07], [3.9, 2.649, 13.26], [10.389, 8.992, 23.152], [3.385, 2.494, 21.584], [8.634, 4.898, 23.579], [8.637, 1.084, 22.064], [10.383, 2.496, 21.581], [5.136, 1.084, 22.067], [5.169, 5.132, 18.282], [8.651, 1.671, 19.845], [3.385, 7.742, 21.567], [1.637, 10.136, 23.584], [5.188, 9.011, 19.648], [8.64, 10.14, 23.585], [10.387, 5.215, 21.765], [6.887, 8.993, 23.156], [6.885, 10.469, 21.775], [1.638, 6.33, 22.047], [7.096, 4.078, 18.273], [9.824, 9.374, 14.616], [5.133, 10.14, 23.59], [3.159, 1.108, 18.074], [10.392, 7.742, 21.565], [3.387, 3.748, 23.165], [6.886, 3.751, 23.16], [8.634, 2.454, 23.536], [3.402, 2.577, 19.484], [10.385, 3.748, 23.163], [10.388, 10.469, 21.769], [6.726, 6.577, 17.959], [5.068, 10.456, 18.078], [10.189, 2.822, 16.145], [5.138, 2.452, 23.541], [5.075, 3.786, 19.79], [6.901, 7.97, 19.475], [1.637, 1.083, 22.063], [10.619, 2.485, 19.563], [1.562, 6.544, 19.88], [1.636, 7.694, 23.523], [10.33, 7.821, 19.386], [1.637, 4.892, 23.581], [1.622, 5.163, 17.888], [5.483, 5.561, 16.114], [1.738, 9.16, 15.902], [6.887, 5.216, 21.759], [8.639, 7.7, 23.518], [6.882, 2.495, 21.58], [3.388, 5.212, 21.767], [3.351, 7.822, 19.398], [8.637, 6.333, 22.045], [6.686, 9.09, 17.479], [5.138, 4.897, 23.581], [8.662, 6.555, 19.835], [3.386, 8.991, 23.155], [1.745, 1.427, 20.096], [8.714, 0.202, 18.035], [1.632, 2.449, 23.538], [5.088, 6.488, 19.891], [1.542, 8.999, 19.367], [6.854, 1.055, 18.166], [6.889, 7.745, 21.566], [3.849, 3.607, 17.603], [1.762, 3.81, 19.33], [3.505, 9.093, 17.816], [1.41, 1.34, 16.189], [4.85, 8.193, 15.165], [5.14, 7.699, 23.518], [8.567, 9.142, 19.518], [6.74, 2.525, 19.492], [3.386, 10.467, 21.771], [10.022, 3.79, 18.106], [5.062, 1.258, 19.87], [5.137, 6.331, 22.046], [1.656, 10.17, 17.678], [10.147, 9.084, 17.557], [10.24, 7.966, 15.771], [1.944, 9.202, 11.181], [8.929, 4.348, 15.88], [8.393, 7.027, 15.994], [3.337, 6.263, 17.969], [10.384, 2.764, 14.054], [8.588, 5.34, 17.482], [10.585, 0.915, 18.388], [3.41, 2.109, 16.135], [2.187, 9.04, 13.267], [9.006, 1.288, 16.4], [3.053, 1.534, 14.104], [6.433, 7.573, 16.137], [1.168, 6.766, 14.964], [10.496, 6.448, 17.736], [5.146, 2.098, 12.419], [1.496, 4.852, 13.727], [4.833, 0.824, 16.269], [2.915, 7.909, 14.699], [0.975, 0.236, 14.189], [3.546, 5.892, 14.31], [1.469, 4.099, 16.174]]}, "run_times": ["melt and quench of 2 cells with the learned potential PET-MAD, 64 runs (167 atoms): 2,199 to 8,080 s each on 4 vCPUs (AMD EPYC, Intel Xeon).", "r²SCAN relaxation in VASP, 128 runs (167 atoms): 835 to 5,429 s each on 16 vCPUs (AMD EPYC, Intel Xeon).", "HSE06 single point in VASP, 4 runs (167 atoms): 1,705 to 3,071 s each on 16 vCPUs (AMD EPYC, Intel Xeon)."]}